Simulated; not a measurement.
{"series": "Ions by the loss of F from HfF₃₋ₙ(OH)ₙ, in the gas", "what_changes": "the number of F ligands that OH replaces, n", "about": "These values are gathered from the members' own records, and the series may have further members that aren't given here. A pair of members is compared in the methods that have both. The methods disagree on it if two put it in opposite orders, each by more than any stated margin, and it's otherwise too close to tell if one is within that margin. Signs are counted likewise. A percentage is null where the mean size is within the margin. Agreement between methods doesn't show that they're right.", "quantities": [{"quantity": "the threshold at 0 K of dissociative attachment, with the electron on what is lost, in eV", "methods_and_checks": ["A threshold is the least energy that an electron has to bring for the parts at rest, with no barrier or resonance calculated, and a negative one means that the step gives out energy. Single points in PySCF, in a triple-zeta basis with diffuse functions (quadruple zeta for CCSD(T)), on ωB97X-D3(BJ) structures, with a shared spin–orbit shift and, unless the value is vertical, zero-point energy. A member may never have been made. Each ion has the lowest form that any start reached. Other isomers weren't searched for, and may lie lower. Thresholds of attachment aren't checked against measurements."], "members": [{"member": "e⁻ + HfF3 → HfF2 + F⁻", "ωB97M-V": 3.24, "PBE0-D3(BJ)": 3.53, "r²SCAN-D4": 3.67, "B2GP-PLYP-D3(BJ)": 3.34, "CCSD(T)": 3.2}, {"member": "e⁻ + HfF2(OH) → HfF(OH) + F⁻", "ωB97M-V": 3.21, "PBE0-D3(BJ)": 3.45, "r²SCAN-D4": 3.66, "B2GP-PLYP-D3(BJ)": 3.3, "CCSD(T)": 3.19}, {"member": "e⁻ + HfF(OH)2 → Hf(OH)2 + F⁻", "ωB97M-V": 3.23, "PBE0-D3(BJ)": 3.5, "r²SCAN-D4": 3.9, "B2GP-PLYP-D3(BJ)": 3.31, "CCSD(T)": 3.22}], "agreement": {"margin": 0.05, "all methods": {"on_each_member's_sign": {"agree": 3, "disagree": 0}, "on_each_pair's_order": {"agree": 0, "disagree": 0, "too_close_to_tell": 3}}, "PBE0-D3(BJ) against ωB97M-V": {"on_each_member's_sign": {"agree": 3, "disagree": 0}, "on_each_pair's_order": {"agree": 0, "disagree": 0, "too_close_to_tell": 3}, "mean_difference": 0.267, "mean_absolute_difference_as_percent_of_the_mean_size": 8.3, "mean_absolute_difference_in_changes_between_members_as_percent_of_their_mean_size": null}, "r²SCAN-D4 against ωB97M-V": {"on_each_member's_sign": {"agree": 3, "disagree": 0}, "on_each_pair's_order": {"agree": 0, "disagree": 0, "too_close_to_tell": 3}, "mean_difference": 0.517, "mean_absolute_difference_as_percent_of_the_mean_size": 16.0, "mean_absolute_difference_in_changes_between_members_as_percent_of_their_mean_size": null}, "B2GP-PLYP-D3(BJ) against ωB97M-V": {"on_each_member's_sign": {"agree": 3, "disagree": 0}, "on_each_pair's_order": {"agree": 0, "disagree": 0, "too_close_to_tell": 3}, "mean_difference": 0.09, "mean_absolute_difference_as_percent_of_the_mean_size": 2.8, "mean_absolute_difference_in_changes_between_members_as_percent_of_their_mean_size": null}, "CCSD(T) against ωB97M-V": {"on_each_member's_sign": {"agree": 3, "disagree": 0}, "on_each_pair's_order": {"agree": 0, "disagree": 0, "too_close_to_tell": 3}, "mean_difference": -0.0233, "mean_absolute_difference_as_percent_of_the_mean_size": 0.7, "mean_absolute_difference_in_changes_between_members_as_percent_of_their_mean_size": null}}}, {"quantity": "the threshold at 0 K of dissociative ionisation, in eV", "methods_and_checks": ["A threshold is the least energy that an electron has to bring for the parts at rest, with no barrier or resonance calculated, and a negative one means that the step gives out energy. Single points in PySCF, in a triple-zeta basis with diffuse functions (quadruple zeta for CCSD(T)), on ωB97X-D3(BJ) structures, with a shared spin–orbit shift and, unless the value is vertical, zero-point energy. A member may never have been made. Each ion has the lowest form that any start reached. Other isomers weren't searched for, and may lie lower. The check that follows covers only the members that are marked as within it. On 16 measured thresholds of dissociative ionisation (of halomethanes, three hydrides and three carbonyls), ωB97M-V is off by a mean of 0.25 eV (2.1%), which passes the limit of 3% that was set beforehand, as do its trends."], "members": [{"member": "e⁻ + HfF3 → HfF2⁺ + F + 2 e⁻", "ωB97M-V": 14.35, "PBE0-D3(BJ)": 14.27, "r²SCAN-D4": 14.44, "B2GP-PLYP-D3(BJ)": 14.38, "CCSD(T)": 14.41}, {"member": "e⁻ + HfF(OH)2 → Hf(OH)2⁺ + F + 2 e⁻", "ωB97M-V": 13.23, "PBE0-D3(BJ)": 13.09, "r²SCAN-D4": 13.29, "B2GP-PLYP-D3(BJ)": 13.21, "CCSD(T)": 13.29}], "agreement": {"margin": 0.05, "all methods": {"on_each_member's_sign": {"agree": 2, "disagree": 0}, "on_each_pair's_order": {"agree": 1, "disagree": 0}}, "PBE0-D3(BJ) against ωB97M-V": {"on_each_member's_sign": {"agree": 2, "disagree": 0}, "on_each_pair's_order": {"agree": 1, "disagree": 0}, "mean_difference": -0.11, "mean_absolute_difference_as_percent_of_the_mean_size": 0.8, "mean_absolute_difference_in_changes_between_members_as_percent_of_their_mean_size": 5.4}, "r²SCAN-D4 against ωB97M-V": {"on_each_member's_sign": {"agree": 2, "disagree": 0}, "on_each_pair's_order": {"agree": 1, "disagree": 0}, "mean_difference": 0.075, "mean_absolute_difference_as_percent_of_the_mean_size": 0.5, "mean_absolute_difference_in_changes_between_members_as_percent_of_their_mean_size": 2.7}, "B2GP-PLYP-D3(BJ) against ωB97M-V": {"on_each_member's_sign": {"agree": 2, "disagree": 0}, "on_each_pair's_order": {"agree": 1, "disagree": 0}, "mean_difference": 0.005, "mean_absolute_difference_as_percent_of_the_mean_size": 0.2, "mean_absolute_difference_in_changes_between_members_as_percent_of_their_mean_size": 4.5}, "CCSD(T) against ωB97M-V": {"on_each_member's_sign": {"agree": 2, "disagree": 0}, "on_each_pair's_order": {"agree": 1, "disagree": 0}, "mean_difference": 0.06, "mean_absolute_difference_as_percent_of_the_mean_size": 0.4, "mean_absolute_difference_in_changes_between_members_as_percent_of_their_mean_size": 0.0}}}, {"quantity": "the threshold at 0 K of dissociative attachment, with the electron on what remains, in eV", "methods_and_checks": ["A threshold is the least energy that an electron has to bring for the parts at rest, with no barrier or resonance calculated, and a negative one means that the step gives out energy. Single points in PySCF, in a triple-zeta basis with diffuse functions (quadruple zeta for CCSD(T)), on ωB97X-D3(BJ) structures, with a shared spin–orbit shift and, unless the value is vertical, zero-point energy. A member may never have been made. Each ion has the lowest form that any start reached. Other isomers weren't searched for, and may lie lower. Thresholds of attachment aren't checked against measurements."], "members": [{"member": "e⁻ + HfF3 → HfF2⁻ + F", "ωB97M-V": 5.78, "PBE0-D3(BJ)": 5.84, "r²SCAN-D4": 6.1, "B2GP-PLYP-D3(BJ)": 5.86, "CCSD(T)": 5.78}, {"member": "e⁻ + HfF(OH)2 → Hf(OH)2⁻ + F", "ωB97M-V": 6.46, "PBE0-D3(BJ)": 6.47, "r²SCAN-D4": 6.7, "B2GP-PLYP-D3(BJ)": 6.52, "CCSD(T)": 6.41}], "agreement": {"margin": 0.05, "all methods": {"on_each_member's_sign": {"agree": 2, "disagree": 0}, "on_each_pair's_order": {"agree": 1, "disagree": 0}}, "PBE0-D3(BJ) against ωB97M-V": {"on_each_member's_sign": {"agree": 2, "disagree": 0}, "on_each_pair's_order": {"agree": 1, "disagree": 0}, "mean_difference": 0.035, "mean_absolute_difference_as_percent_of_the_mean_size": 0.6, "mean_absolute_difference_in_changes_between_members_as_percent_of_their_mean_size": 7.4}, "r²SCAN-D4 against ωB97M-V": {"on_each_member's_sign": {"agree": 2, "disagree": 0}, "on_each_pair's_order": {"agree": 1, "disagree": 0}, "mean_difference": 0.28, "mean_absolute_difference_as_percent_of_the_mean_size": 4.6, "mean_absolute_difference_in_changes_between_members_as_percent_of_their_mean_size": 11.8}, "B2GP-PLYP-D3(BJ) against ωB97M-V": {"on_each_member's_sign": {"agree": 2, "disagree": 0}, "on_each_pair's_order": {"agree": 1, "disagree": 0}, "mean_difference": 0.07, "mean_absolute_difference_as_percent_of_the_mean_size": 1.1, "mean_absolute_difference_in_changes_between_members_as_percent_of_their_mean_size": 2.9}, "CCSD(T) against ωB97M-V": {"on_each_member's_sign": {"agree": 2, "disagree": 0}, "on_each_pair's_order": {"agree": 1, "disagree": 0}, "mean_difference": -0.025, "mean_absolute_difference_as_percent_of_the_mean_size": 0.4, "mean_absolute_difference_in_changes_between_members_as_percent_of_their_mean_size": 7.4}}}]}